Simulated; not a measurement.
{"formula": "La6GaGe2", "space_group": "Immm", "property": "electric field gradients and quadrupole couplings", "method": {"name": "r²SCAN", "program": "dft", "known_error": "In our tests on 74 crystals, none a known magnet or with a U, 83 quadrupole couplings lay typically 10% from the measured ones, but small ones can be far off, and in four salts with nearly degenerate d orbitals Fe's Mössbauer splittings were mostly 1.6 to 3 times too large."}, "notes": ["The gradients are for atoms at rest. Vzz is the tensor's principal value of largest size. A coupling is the size of eQVzz/h, for the isotope's tabulated quadrupole moment Q (Stone, IAEA, INDC(NDS)-0833, 2021). A site's number counts its element's sites in the structure's order.", "The gradients are those of the magnetic state, whose order, uneven filling of the orbitals or slight distortion can give a site a gradient or an asymmetry that the structure's symmetry forbids. Where it makes a site's atoms differ, the largest is given. An NQR line leaves out the hyperfine field of that order, which would split it."], "caution": "Some of these results are doubtful; see the notes after them.", "values": {"sites": {"La1": {"Vzz_1e21_V_per_m2": 16.1, "asymmetry": 0.71, "isotope": "139La", "quadrupole_coupling_size_MHz": 80.3, "highest_NQR_line_MHz": 16.3}, "La2": {"Vzz_1e21_V_per_m2": -7.42, "asymmetry": 0.48, "isotope": "139La", "quadrupole_coupling_size_MHz": 37.0, "highest_NQR_line_MHz": 7.73}, "La3": {"Vzz_1e21_V_per_m2": -12.4, "asymmetry": 0.31, "isotope": "139La", "quadrupole_coupling_size_MHz": 61.9, "highest_NQR_line_MHz": 13.1}, "Ga1": {"Vzz_1e21_V_per_m2": -1.79, "asymmetry": 0.68, "Vzz_axis": "along b", "isotope": "69Ga", "quadrupole_coupling_size_MHz": 7.4, "highest_NQR_line_MHz": 3.97}, "Ga2": {"Vzz_1e21_V_per_m2": -5.49, "asymmetry": 0.77, "Vzz_axis": "along c", "isotope": "69Ga", "quadrupole_coupling_size_MHz": 22.7, "highest_NQR_line_MHz": 12.4}, "Ge1": {"Vzz_1e21_V_per_m2": 12.6, "asymmetry": 0.08, "isotope": "73Ge", "quadrupole_coupling_size_MHz": 59.6, "highest_NQR_line_MHz": 9.92}, "Ge2": {"Vzz_1e21_V_per_m2": 6.09, "asymmetry": 0.98, "isotope": "73Ge", "quadrupole_coupling_size_MHz": 28.8, "highest_NQR_line_MHz": 4.41}}}, "structure": {"cell": {"a": 9.998, "b": 10.527, "c": 10.548}, "sites": [["La", "8l", 0, 0.1962, 0.256], ["La", "8m", 0.2891, 0, 0.33], ["La", "8n", 0.2651, 0.1743, 0], ["Ga", "2a", 0, 0, 0], ["Ga", "2c", 0.5, 0.5, 0], ["Ge", "4g", 0, 0.3587, 0], ["Ge", "4j", 0.5, 0, 0.1179]], "relaxed_in": "r²SCAN", "starting_structure": "a calculated one from the Alexandria database"}, "ground_state": {"method": "r²SCAN", "program": "dft", "energy_above_hull_meV_per_atom": 65, "magnetic_order": "ferromagnetic", "kind_of_order_is_decided_in_this_method": false}, "notes_on_the_results": {"notes": ["By Löwdin's projections, Ga1's p orbital along the axis of Vzz holds 0.76 electrons, and the two across it 0.78 each on average; Ga2's p orbital along the axis of Vzz holds 0.87 electrons, and the two across it 0.82 each on average. These counts move charge from anions to cations, so they compare only between sites with like neighbours, and to about 0.03 electron. In our tests an imbalance of under 0.2 electron followed the gradient poorly.", "At La1, La2, La3, Ge1 and Ge2, a coarser mesh of k-points may change the gradient by up to a quarter, or by 0.04 × 10²¹ V/m² where it is small.", "Where the asymmetry is near 1, Vzz's sign and axis say little.", "The remaining notes are on the crystal's structure and ground state.", "The magnetic order is undecided, since the lowest states are too close to rank with confidence. DFT often gives a metal weak moments that the real one lacks, so this one's may not be real."]}, "run_times": {"this_property": ["r²SCAN single point with electric field gradients, 2 runs (18 atoms, spin-polarised): 74 s (192 k-points) and 2.0 min (7×7×7 k-mesh) on 16 vCPUs (AMD EPYC).", "r²SCAN single point (18 atoms, 192 k-points, spin-polarised): 97 s on 16 vCPUs (AMD EPYC).", "Together these used 78 vCPU-minutes."]}}